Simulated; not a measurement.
{"formula": "Ni2Pt", "space_group": "P1", "property": "magnetic ground state among collinear orders", "method": {"name": "r²SCAN", "program": "dft", "known_error": "On metals of V to Ni other than oxides and halides in our tests, it told rightly whether a magnet has a net moment or is an antiferromagnet in 82 of 96, made strong magnets' net moments 14% too large on average, and gave moments to 13 of 22 that have no magnetic order. Its competing phases and elements may have used any of our builds. Put on one zero, their energies agreed within 0.13 meV per atom in nine of ten, but about one magnetic run in fifty ended in another state."}, "notes": ["The moments are spins alone, and a site's is that within a sphere whose radius is about 0.4 of its atom's shortest bond.", "A label such as Ni1 counts that element's sites, in the structure's order.", "The values with spin–orbit coupling rest on a further run, with no atom moved and the spins started along c. All the others leave it out.", "Moments that are too large can reverse the polarisation's sign, as they do in iron.", "In our tests r²SCAN made most magnetic metals' net moments too large, a few by over half. A weak moment can be several times too large, and even a large one may not be real."], "caution": "Some of these results are doubtful; see the notes after them.", "structure": {"cell": {"a": 5.178, "b": 5.253, "c": 5.775, "alpha": 103.16, "beta": 103.08, "gamma": 89.91}, "sites": [["Ni", "1a", 0, 0, 0], ["Ni", "1a", -0.0001, 0.5013, 0.0004], ["Ni", "1a", 0.1588, 0.1714, 0.6738], ["Ni", "1a", 0.1599, 0.6666, 0.6735], ["Ni", "1a", 0.3396, 0.837, 0.347], ["Ni", "1a", 0.675, 0.1695, 0.6727], ["Ni", "1a", 0.6757, 0.6675, 0.6732], ["Ni", "1a", 0.8347, 0.3383, 0.3517], ["Pt", "1a", 0.3261, 0.337, 0.3475], ["Pt", "1a", 0.4987, 0.4984, 0.9925], ["Pt", "1a", 0.4984, 0.9982, 0.9915], ["Pt", "1a", 0.8476, 0.8385, 0.3515]], "relaxed_in": "r²SCAN", "starting_structure": "a calculated one from the Alexandria database"}, "values": {"magnetic_order": "ferromagnetic", "kind_of_order_is_decided_in_this_method": true, "net_moment_μB_per_formula_unit": 1.95, "magnetisation_T": 0.61, "site_moments_μB": {"Ni1": 0.93, "Ni2": 0.93, "Ni3": 0.91, "Ni4": 0.89, "Ni5": 0.87, "Ni6": 0.94, "Ni7": 0.93, "Ni8": 0.83, "Pt1": 0.33, "Pt2": 0.29, "Pt3": 0.29, "Pt4": 0.3}, "spin_polarisation_at_fermi_level_percent": -66, "with_spin_orbit": {"sizes_of_spin_moments_μB": {"Ni": {"from": 0.81, "to": 0.92}, "Pt": 0.3}, "net_spin_moment_μB_per_formula_unit": 1.92}, "without_it_on_the_same_k_points": {"sizes_of_spin_moments_μB": {"Ni": {"from": 0.83, "to": 0.94}, "Pt": 0.31}, "net_spin_moment_μB_per_formula_unit": 1.96}, "list_of_orders": [{"order": "parallel spins", "energy_meV_per_magnetic_atom": 0}, {"order": "no moments", "energy_meV_per_magnetic_atom": 152}]}, "ground_state": {"method": "r²SCAN", "program": "dft", "energy_above_hull_meV_per_atom": 20}, "notes_on_the_results": {"notes": ["By their coarse meshes of k-points, the list's energies can be several meV off.", "The polarisation is averaged over about 0.1 eV, and is negative since it favours the minority spin.", "Another structure of this formula, one from Alexandria in space group Cmcm, lies 13 meV per atom below the crystal.", "This is the lowest state found from 13 collinear starts. The list's distances and energies, per Ni, are from rougher runs with fewer k-points, on the structure relaxed from parallel spins. With the two compared states relaxed and with the full k-points, the best other state lies 141 meV per Ni higher."]}}